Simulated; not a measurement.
{"material": "amorphous Hf₀.₉Sc₀.₁O₁.₆₇N₀.₁₉ on GaN", "family": "amorphous insulators on GaN and silicon carbide", "design": {"channel": "GaN", "host": "Hf", "guest": "Sc", "share": 0.1, "nitrogen": 0.1}, "what": "one periodic stack of partly crystallised Hf₀.₉Sc₀.₁O₁.₆₇N₀.₁₉ and GaN(0001), with two interfaces", "formula": "Ga120Hf34Sc4H18N128O71", "method": "Quenched from the melt with the learned potential PET-MAD, and partly relaxed in r²SCAN with the channel's inner planes held. The barriers use this stack's line-up, HSE06 edges for the channel, and dielectric-dependent PBE0 edges for the vibrating glass. The channel is two mirrored halves, whose backs are capped with hydrogen and face each other across a gap.", "check_against_measurements": {"summary": "Barriers for holes were compared with 18 photoemission values from three groups, mostly of simple oxides on GaN. A change of insulator within one group's values was 0.63 eV off, against 1.03 eV for predicting no change, but among the metal oxides alone it was hardly better than predicting no change. Barriers for electrons failed the same check (1.6 eV off, no better than no change), and oxynitrides, the interface's own dipole and the other properties are unchecked.", "properties": {"barrier for holes": {"bar": "missed, with an error in a change of 0.63 eV, where 0.5 was allowed and predicting no change gives 1.03", "least_change_taken_as_resolved": "0.65 eV"}}, "failed": {"barrier for electrons": "an error in a change of 1.63 eV, against a bar of 0.50 and 1.60 for predicting no change"}}, "known_limit": "Against 12 measured cases on GaN and SiC, ten of this method's conduction edges were within about 0.8 eV, as often high as low. MgO's was about 3 eV too low, and that of an oxide of Al and Ti 1.5 eV too high. So a change in the barrier for electrons between insulators was no better than predicting none.", "caveats": ["By our own rule, a cell is partly crystallised if its cations' strongest Bragg peak is over half a perfect crystal's. Glassy ones have 0.15 to 0.4 of it, and some lie between.", "The hybrid's gaps of these glasses can miss those of real films by about 2 eV either way. Silica's is 9.9 eV against a measured 8.9 (Afanas'ev and Stesmans, 2000), and MgO's barriers on GaN are 2.3 eV for holes and 0.1 for electrons, against a measured 1.2 and 2.8 (Supardan and colleagues, 2019)."], "against_photoemission": "This very pair wasn't compared. In the check's HfO₂ on GaN, the barrier for holes is 0.31 eV above the median of 2 series of measurements (whose values span 1.3 eV). Nitrogen moves the valence edge, and this design may miss by another amount.", "quench_ps": 13.8, "partly_crystallised": true, "strongest_bragg_peak_of_the_cations": 0.657, "barriers_ev": {"electrons": 1.59, "holes": 0.502}, "r2scan_gap_at_one_k_point_ev": 2.262, "largest_force_left_ev_angstrom": 0.124, "structure_from_learned_potential": {"lattice_angstrom": [[9.567, 5.524, 0.0], [-9.567, 5.524, 0.0], [0.0, 0.0, 44.442]], "sites_fractional": [["Ga", 0.0034, 0.5017, 0.6314], ["Ga", 0.1722, 0.8336, 0.6315], ["Ga", 0.0065, 0.0041, 0.6313], ["Ga", 0.1778, 0.336, 0.633], ["Ga", 0.3338, 0.6634, 0.6313], ["Ga", 0.3389, 0.1672, 0.6298], ["Ga", 0.5067, 0.507, 0.6318], ["Ga", 0.6744, 0.8365, 0.6311], ["Ga", 0.5039, 0.0005, 0.6306], ["Ga", 0.6706, 0.3322, 0.6292], ["Ga", 0.8403, 0.6681, 0.6305], ["Ga", 0.8393, 0.1712, 0.6289], ["N", 0.169, 0.666, 0.6166], ["N", 0.3365, 0.9995, 0.6163], ["N", 0.1723, 0.1689, 0.6168], ["N", 0.3389, 0.5009, 0.6167], ["N", 0.5039, 0.8319, 0.6179], ["N", 0.505, 0.3382, 0.6175], ["N", 0.6742, 0.6701, 0.6167], ["N", 0.8395, 0.0035, 0.6165], ["N", 0.6699, 0.1652, 0.6155], ["N", 0.8364, 0.5003, 0.6164], ["N", 0.0059, 0.837, 0.6175], ["N", 0.0105, 0.3379, 0.6178], ["Ga", 0.167, 0.6665, 0.5729], ["Ga", 0.3333, 0.9995, 0.5726], ["Ga", 0.1671, 0.1673, 0.5729], ["Ga", 0.3338, 0.4998, 0.573], ["Ga", 0.5004, 0.8328, 0.5733], ["Ga", 0.5005, 0.3345, 0.573], ["Ga", 0.6674, 0.6669, 0.5729], ["Ga", 0.8342, 0.0001, 0.5727], ["Ga", 0.6667, 0.166, 0.5721], ["Ga", 0.834, 0.5002, 0.5726], ["Ga", 0.0011, 0.8341, 0.5731], ["Ga", 0.0025, 0.3347, 0.5732], ["N", 0.0, 0.5, 0.5585], ["N", 0.1667, 0.8333, 0.5585], ["N", 0.0, 0.0, 0.5585], ["N", 0.1667, 0.3333, 0.5585], ["N", 0.3333, 0.6667, 0.5585], ["N", 0.3333, 0.1667, 0.5585], ["N", 0.5, 0.5, 0.5585], ["N", 0.6667, 0.8333, 0.5585], ["N", 0.5, 0.0, 0.5585], ["N", 0.6667, 0.3333, 0.5585], ["N", 0.8333, 0.6667, 0.5585], ["N", 0.8333, 0.1667, 0.5585], ["Ga", 0.0, 0.5, 0.5144], ["Ga", 0.1667, 0.8333, 0.5144], ["Ga", 0.0, 0.0, 0.5144], ["Ga", 0.1667, 0.3333, 0.5144], ["Ga", 0.3333, 0.6667, 0.5144], ["Ga", 0.3333, 0.1667, 0.5144], ["Ga", 0.5, 0.5, 0.5144], ["Ga", 0.6667, 0.8333, 0.5144], ["Ga", 0.5, 0.0, 0.5144], ["Ga", 0.6667, 0.3333, 0.5144], ["Ga", 0.8333, 0.6667, 0.5144], ["Ga", 0.8333, 0.1667, 0.5144], ["N", 0.1667, 0.6667, 0.5], ["N", 0.3333, 1.0, 0.5], ["N", 0.1667, 0.1667, 0.5], ["N", 0.3333, 0.5, 0.5], ["N", 0.5, 0.8333, 0.5], ["N", 0.5, 0.3333, 0.5], ["N", 0.6667, 0.6667, 0.5], ["N", 0.8333, 1.0, 0.5], ["N", 0.6667, 0.1667, 0.5], ["N", 0.8333, 0.5, 0.5], ["N", 0.0, 0.8333, 0.5], ["N", 1.0, 0.3333, 0.5], ["Ga", 0.1667, 0.6667, 0.456], ["Ga", 0.3333, 1.0, 0.456], ["Ga", 0.1667, 0.1667, 0.456], ["Ga", 0.3333, 0.5, 0.456], ["Ga", 0.5, 0.8333, 0.456], ["Ga", 0.5, 0.3333, 0.456], ["Ga", 0.6667, 0.6667, 0.456], ["Ga", 0.8333, 1.0, 0.456], ["Ga", 0.6667, 0.1667, 0.456], ["Ga", 0.8333, 0.5, 0.456], ["Ga", 0.0, 0.8333, 0.456], ["Ga", 1.0, 0.3333, 0.456], ["N", 0.0, 0.5, 0.4416], ["N", 0.1667, 0.8333, 0.4416], ["N", 0.0, 0.0, 0.4416], ["N", 0.1667, 0.3333, 0.4416], ["N", 0.3333, 0.6667, 0.4416], ["N", 0.3333, 0.1667, 0.4416], ["N", 0.5, 0.5, 0.4416], ["N", 0.6667, 0.8333, 0.4416], ["N", 0.5, 0.0, 0.4416], ["N", 0.6667, 0.3333, 0.4416], ["N", 0.8333, 0.6667, 0.4416], ["N", 0.8333, 0.1667, 0.4416], ["Ga", 0.0, 0.5, 0.3976], ["Ga", 0.1667, 0.8333, 0.3976], ["Ga", 0.0, 0.0, 0.3976], ["Ga", 0.1667, 0.3333, 0.3976], ["Ga", 0.3333, 0.6667, 0.3976], ["Ga", 0.3333, 0.1667, 0.3976], ["Ga", 0.5, 0.5, 0.3976], ["Ga", 0.6667, 0.8333, 0.3976], ["Ga", 0.5, 0.0, 0.3976], ["Ga", 0.6667, 0.3333, 0.3976], ["Ga", 0.8333, 0.6667, 0.3976], ["Ga", 0.8333, 0.1667, 0.3976], ["N", 0.1667, 0.6667, 0.3832], ["N", 0.3333, 1.0, 0.3832], ["N", 0.1667, 0.1667, 0.3832], ["N", 0.3333, 0.5, 0.3832], ["N", 0.5, 0.8333, 0.3832], ["N", 0.5, 0.3333, 0.3832], ["N", 0.6667, 0.6667, 0.3832], ["N", 0.8333, 1.0, 0.3832], ["N", 0.6667, 0.1667, 0.3832], ["N", 0.8333, 0.5, 0.3832], ["N", 0.0, 0.8333, 0.3832], ["N", 1.0, 0.3333, 0.3832], ["H", 0.3333, 1.0, 0.3602], ["H", 0.1667, 0.1667, 0.3602], ["H", 0.3333, 0.5, 0.3602], ["H", 0.5, 0.8333, 0.3602], ["H", 0.6667, 0.6667, 0.3602], ["H", 0.6667, 0.1667, 0.3602], ["H", 0.8333, 0.5, 0.3602], ["H", 0.0, 0.8333, 0.3602], ["H", 1.0, 0.3333, 0.3602], ["Ga", 0.9912, 0.4951, 0.0016], ["Ga", 0.1608, 0.8309, 0.9998], ["Ga", 0.9945, 0.0004, 0.0008], ["Ga", 0.1624, 0.3322, 0.0009], ["Ga", 0.3243, 0.6649, 0.9976], ["Ga", 0.3289, 0.1638, 0.9994], ["Ga", 0.4933, 0.4995, 0.9986], ["Ga", 0.6595, 0.8324, 0.0026], ["Ga", 0.4954, 0.9993, 0.0003], ["Ga", 0.6608, 0.3302, 0.0001], ["Ga", 0.8278, 0.6695, 0.0004], ["Ga", 0.8304, 0.1682, 0.999], ["N", 0.1599, 0.6642, 0.0141], ["N", 0.3278, 0.9966, 0.0144], ["N", 0.1633, 0.1644, 0.0144], ["N", 0.3309, 0.5032, 0.014], ["N", 0.4907, 0.8304, 0.0143], ["N", 0.4943, 0.3327, 0.0135], ["N", 0.6593, 0.6644, 0.0148], ["N", 0.8286, 0.0012, 0.0145], ["N", 0.6626, 0.1658, 0.0143], ["N", 0.8252, 0.5, 0.0141], ["N", 0.9955, 0.8329, 0.0144], ["N", 0.9958, 0.3318, 0.0152], ["Ga", 0.1667, 0.6666, 0.0582], ["Ga", 0.3327, 0.9996, 0.0583], ["Ga", 0.1667, 0.1664, 0.0583], ["Ga", 0.3338, 0.5012, 0.058], ["Ga", 0.4979, 0.8326, 0.0583], ["Ga", 0.4991, 0.3335, 0.0579], ["Ga", 0.6654, 0.6657, 0.0586], ["Ga", 0.8332, 0.0009, 0.0585], ["Ga", 0.6665, 0.1666, 0.0583], ["Ga", 0.8321, 0.5, 0.0584], ["Ga", 0.9997, 0.8332, 0.0585], ["Ga", 0.9996, 0.3329, 0.0587], ["N", 0.0, 0.5, 0.0728], ["N", 0.1667, 0.8333, 0.0728], ["N", 0.0, 0.0, 0.0728], ["N", 0.1667, 0.3333, 0.0728], ["N", 0.3333, 0.6667, 0.0728], ["N", 0.3333, 0.1667, 0.0728], ["N", 0.5, 0.5, 0.0728], ["N", 0.6667, 0.8333, 0.0728], ["N", 0.5, 0.0, 0.0728], ["N", 0.6667, 0.3333, 0.0728], ["N", 0.8333, 0.6667, 0.0728], ["N", 0.8333, 0.1667, 0.0728], ["Ga", 0.0, 0.5, 0.1169], ["Ga", 0.1667, 0.8333, 0.1169], ["Ga", 0.0, 0.0, 0.1169], ["Ga", 0.1667, 0.3333, 0.1169], ["Ga", 0.3333, 0.6667, 0.1169], ["Ga", 0.3333, 0.1667, 0.1169], ["Ga", 0.5, 0.5, 0.1169], ["Ga", 0.6667, 0.8333, 0.1169], ["Ga", 0.5, 0.0, 0.1169], ["Ga", 0.6667, 0.3333, 0.1169], ["Ga", 0.8333, 0.6667, 0.1169], ["Ga", 0.8333, 0.1667, 0.1169], ["N", 0.1667, 0.6667, 0.1313], ["N", 0.3333, 1.0, 0.1313], ["N", 0.1667, 0.1667, 0.1313], ["N", 0.3333, 0.5, 0.1313], ["N", 0.5, 0.8333, 0.1313], ["N", 0.5, 0.3333, 0.1313], ["N", 0.6667, 0.6667, 0.1313], ["N", 0.8333, 1.0, 0.1313], ["N", 0.6667, 0.1667, 0.1313], ["N", 0.8333, 0.5, 0.1313], ["N", 0.0, 0.8333, 0.1313], ["N", 1.0, 0.3333, 0.1313], ["Ga", 0.1667, 0.6667, 0.1753], ["Ga", 0.3333, 1.0, 0.1753], ["Ga", 0.1667, 0.1667, 0.1753], ["Ga", 0.3333, 0.5, 0.1753], ["Ga", 0.5, 0.8333, 0.1753], ["Ga", 0.5, 0.3333, 0.1753], ["Ga", 0.6667, 0.6667, 0.1753], ["Ga", 0.8333, 1.0, 0.1753], ["Ga", 0.6667, 0.1667, 0.1753], ["Ga", 0.8333, 0.5, 0.1753], ["Ga", 0.0, 0.8333, 0.1753], ["Ga", 1.0, 0.3333, 0.1753], ["N", 0.0, 0.5, 0.1897], ["N", 0.1667, 0.8333, 0.1897], ["N", 0.0, 0.0, 0.1897], ["N", 0.1667, 0.3333, 0.1897], ["N", 0.3333, 0.6667, 0.1897], ["N", 0.3333, 0.1667, 0.1897], ["N", 0.5, 0.5, 0.1897], ["N", 0.6667, 0.8333, 0.1897], ["N", 0.5, 0.0, 0.1897], ["N", 0.6667, 0.3333, 0.1897], ["N", 0.8333, 0.6667, 0.1897], ["N", 0.8333, 0.1667, 0.1897], ["Ga", 0.0, 0.5, 0.2338], ["Ga", 0.1667, 0.8333, 0.2338], ["Ga", 0.0, 0.0, 0.2338], ["Ga", 0.1667, 0.3333, 0.2338], ["Ga", 0.3333, 0.6667, 0.2338], ["Ga", 0.3333, 0.1667, 0.2338], ["Ga", 0.5, 0.5, 0.2338], ["Ga", 0.6667, 0.8333, 0.2338], ["Ga", 0.5, 0.0, 0.2338], ["Ga", 0.6667, 0.3333, 0.2338], ["Ga", 0.8333, 0.6667, 0.2338], ["Ga", 0.8333, 0.1667, 0.2338], ["N", 0.1667, 0.6667, 0.2482], ["N", 0.3333, 1.0, 0.2482], ["N", 0.1667, 0.1667, 0.2482], ["N", 0.3333, 0.5, 0.2482], ["N", 0.5, 0.8333, 0.2482], ["N", 0.5, 0.3333, 0.2482], ["N", 0.6667, 0.6667, 0.2482], ["N", 0.8333, 1.0, 0.2482], ["N", 0.6667, 0.1667, 0.2482], ["N", 0.8333, 0.5, 0.2482], ["N", 0.0, 0.8333, 0.2482], ["N", 1.0, 0.3333, 0.2482], ["H", 0.3333, 1.0, 0.2711], ["H", 0.1667, 0.1667, 0.2711], ["H", 0.3333, 0.5, 0.2711], ["H", 0.5, 0.8333, 0.2711], ["H", 0.6667, 0.6667, 0.2711], ["H", 0.6667, 0.1667, 0.2711], ["H", 0.8333, 0.5, 0.2711], ["H", 0.0, 0.8333, 0.2711], ["H", 1.0, 0.3333, 0.2711], ["O", 0.6914, 0.9043, 0.9042], ["Hf", 0.2898, 0.9132, 0.8729], ["Sc", 0.1478, 0.9831, 0.9358], ["O", 0.4594, 0.5148, 0.7841], ["Hf", 0.6672, 0.4962, 0.934], ["O", 0.6793, 0.9209, 0.8462], ["O", 0.6494, 0.3266, 0.9574], ["Hf", 0.8461, 0.9365, 0.8247], ["O", 0.4911, 0.9981, 0.6719], ["O", 0.8496, 0.1837, 0.6709], ["O", 0.2457, 0.3265, 0.8393], ["O", 0.1863, 0.4835, 0.7319], ["Hf", 0.5594, 0.1801, 0.8187], ["N", 0.3117, 0.6682, 0.9531], ["Hf", 0.9104, 0.695, 0.8848], ["N", 0.191, 0.7572, 0.7303], ["O", 0.4926, 0.4973, 0.9552], ["Hf", 0.4134, 0.8473, 0.8169], ["O", 0.3816, 0.7029, 0.7827], ["O", 0.973, 0.496, 0.673], ["O", 0.1225, 0.7493, 0.8976], ["O", 0.462, 0.9425, 0.9025], ["Hf", 0.898, 0.4153, 0.8272], ["Hf", 0.5009, 0.8299, 0.9333], ["O", 0.5285, 0.3407, 0.9066], ["N", 0.5297, 0.5259, 0.8485], ["Sc", 0.3597, 0.8179, 0.6989], ["Hf", 0.7103, 0.565, 0.8245], ["O", 0.8512, 0.6697, 0.6729], ["O", 0.172, 0.8073, 0.6725], ["N", 0.2621, 0.3421, 0.8974], ["Hf", 0.6771, 0.0698, 0.8754], ["O", 0.308, 0.3476, 0.7297], ["O", 0.6714, 0.2034, 0.907], ["O", 0.9767, 0.8844, 0.9062], ["O", 0.668, 0.2989, 0.6703], ["Hf", 0.2011, 0.1758, 0.7006], ["O", 0.7786, 0.1423, 0.7255], ["O", 0.4535, 0.7242, 0.723], ["O", 0.7859, 0.3101, 0.7845], ["O", 0.66, 0.312, 0.7259], ["Hf", 0.1247, 0.6381, 0.9346], ["O", 0.4381, 0.7008, 0.8401], ["O", 0.8403, 0.1938, 0.9583], ["O", 0.7148, 0.6665, 0.9041], ["O", 0.7872, 0.865, 0.7262], ["O", 0.0213, 0.0379, 0.6732], ["Hf", 0.2826, 0.9661, 0.7512], ["Hf", 0.8132, 0.8495, 0.9337], ["O", 0.2474, 0.2301, 0.7829], ["Hf", 0.7591, 0.1285, 0.7709], ["O", 0.576, 0.0123, 0.7915], ["N", 0.8007, 0.7635, 0.8479], ["Hf", 0.6025, 0.7259, 0.8701], ["Hf", 0.7059, 0.6867, 0.6977], ["O", 0.9715, 0.4941, 0.9599], ["O", 0.0132, 0.1052, 0.846], ["O", 0.0998, 0.9566, 0.7379], ["Sc", 0.1258, 0.2951, 0.7602], ["Hf", 0.8283, 0.5041, 0.7624], ["O", 0.8888, 0.197, 0.893], ["Hf", 0.8226, 0.3239, 0.6992], ["Hf", 0.1835, 0.6124, 0.763], ["N", 0.9152, 0.6022, 0.8444], ["Hf", 0.0819, 0.2948, 0.874], ["O", 0.5633, 0.57, 0.73], ["Hf", 0.4852, 0.1413, 0.9296], ["Hf", 0.3108, 0.4748, 0.9326], ["O", 0.3468, 0.1613, 0.6716], ["Hf", 0.8603, 0.039, 0.6977], ["Hf", 0.5004, 0.1582, 0.6985], ["O", 0.3563, 0.1629, 0.7275], ["O", 0.7396, 0.8503, 0.7839], ["O", 0.6544, 0.8389, 0.9607], ["O", 0.252, 0.8569, 0.7894], ["N", 0.4768, 0.0122, 0.8473], ["O", 0.176, 0.446, 0.7904], ["O", 0.227, 0.3412, 0.6741], ["O", 0.0257, 0.9429, 0.799], ["O", 0.7171, 0.8531, 0.6725], ["Hf", 0.4145, 0.3436, 0.8713], ["O", 0.0315, 0.1599, 0.7229], ["O", 0.6824, 0.3764, 0.836], ["Hf", 0.9121, 0.8506, 0.759], ["O", 0.8475, 0.5212, 0.9112], ["O", 0.7563, 0.1985, 0.8388], ["O", 0.8658, 0.6753, 0.7303], ["O", 0.1417, 0.8172, 0.9574], ["O", 0.9833, 0.9849, 0.9588], ["O", 0.3181, 0.6434, 0.6726], ["Sc", 0.5496, 0.705, 0.7606], ["Hf", 0.0615, 0.7594, 0.8163], ["N", 0.0084, 0.5669, 0.7895], ["O", 0.6399, 0.4442, 0.7818], ["O", 0.0872, 0.4544, 0.9122], ["O", 0.4481, 0.9939, 0.7269], ["O", 0.7983, 0.6798, 0.9587], ["O", 0.0568, 0.4207, 0.8475], ["O", 0.3882, 0.2001, 0.8391], ["O", 0.3295, 0.1341, 0.9582], ["O", 0.9341, 0.1433, 0.7827], ["O", 0.1809, 0.3419, 0.9608], ["Hf", 0.3439, 0.5148, 0.8176], ["O", 0.4553, 0.6619, 0.905], ["Hf", 0.3594, 0.5265, 0.7039], ["Hf", 0.4431, 0.3302, 0.7623], ["Hf", 0.1852, 0.1234, 0.8233], ["O", 0.9399, 0.4833, 0.728], ["O", 0.1545, 0.9411, 0.8458], ["O", 0.5274, 0.5526, 0.673], ["O", 0.3055, 0.0611, 0.903], ["Hf", 0.8698, 0.3228, 0.9268], ["O", 0.2268, 0.756, 0.8401], ["Hf", 0.0206, 0.6699, 0.7005], ["O", 0.4384, 0.1558, 0.7809], ["O", 0.4988, 0.9986, 0.9582], ["O", 0.8604, 0.685, 0.7881]]}, "structure_after_r2scan": {"lattice_angstrom": [[9.567, 5.524, 0.0], [-9.567, 5.524, 0.0], [0.0, 0.0, 44.442]], "sites_fractional": [["Ga", 0.0038, 0.5015, 0.6316], ["Ga", 0.1724, 0.8328, 0.6318], ["Ga", 0.0069, 0.0035, 0.6314], ["Ga", 0.1781, 0.3355, 0.6332], ["Ga", 0.334, 0.6625, 0.6314], ["Ga", 0.3394, 0.1667, 0.63], ["Ga", 0.5071, 0.5066, 0.632], ["Ga", 0.6747, 0.8362, 0.6313], ["Ga", 0.5039, 0.9996, 0.6307], ["Ga", 0.6708, 0.3314, 0.6296], ["Ga", 0.8402, 0.6679, 0.6307], ["Ga", 0.8399, 0.1706, 0.6292], ["N", 0.1694, 0.6656, 0.6166], ["N", 0.3367, 0.9989, 0.6163], ["N", 0.1729, 0.1687, 0.6169], ["N", 0.3393, 0.5002, 0.6167], ["N", 0.5042, 0.8312, 0.6179], ["N", 0.5056, 0.3378, 0.6175], ["N", 0.6745, 0.67, 0.6167], ["N", 0.8401, 0.0031, 0.6166], ["N", 0.6705, 0.1647, 0.6156], ["N", 0.8366, 0.4998, 0.6165], ["N", 0.0063, 0.8364, 0.6175], ["N", 0.0108, 0.3377, 0.6178], ["Ga", 0.167, 0.6665, 0.573], ["Ga", 0.3333, 0.9994, 0.5728], ["Ga", 0.1672, 0.1673, 0.5731], ["Ga", 0.3338, 0.4998, 0.5732], ["Ga", 0.5004, 0.8328, 0.5734], ["Ga", 0.5007, 0.3346, 0.5731], ["Ga", 0.6675, 0.667, 0.573], ["Ga", 0.8342, 0.0001, 0.5728], ["Ga", 0.6667, 0.166, 0.5723], ["Ga", 0.834, 0.5002, 0.5728], ["Ga", 0.0011, 0.8341, 0.5733], ["Ga", 0.0026, 0.3348, 0.5734], ["N", 0.0, 0.5, 0.5585], ["N", 0.1667, 0.8333, 0.5585], ["N", 0.0, 0.0, 0.5585], ["N", 0.1667, 0.3333, 0.5585], ["N", 0.3333, 0.6667, 0.5585], ["N", 0.3333, 0.1667, 0.5585], ["N", 0.5, 0.5, 0.5585], ["N", 0.6667, 0.8333, 0.5585], ["N", 0.5, 0.0, 0.5585], ["N", 0.6667, 0.3333, 0.5585], ["N", 0.8333, 0.6667, 0.5585], ["N", 0.8333, 0.1667, 0.5585], ["Ga", 0.0, 0.5, 0.5144], ["Ga", 0.1667, 0.8333, 0.5144], ["Ga", 0.0, 0.0, 0.5144], ["Ga", 0.1667, 0.3333, 0.5144], ["Ga", 0.3333, 0.6667, 0.5144], ["Ga", 0.3333, 0.1667, 0.5144], ["Ga", 0.5, 0.5, 0.5144], ["Ga", 0.6667, 0.8333, 0.5144], ["Ga", 0.5, 0.0, 0.5144], ["Ga", 0.6667, 0.3333, 0.5144], ["Ga", 0.8333, 0.6667, 0.5144], ["Ga", 0.8333, 0.1667, 0.5144], ["N", 0.1667, 0.6667, 0.5], ["N", 0.3333, 1.0, 0.5], ["N", 0.1667, 0.1667, 0.5], ["N", 0.3333, 0.5, 0.5], ["N", 0.5, 0.8333, 0.5], ["N", 0.5, 0.3333, 0.5], ["N", 0.6667, 0.6667, 0.5], ["N", 0.8333, 1.0, 0.5], ["N", 0.6667, 0.1667, 0.5], ["N", 0.8333, 0.5, 0.5], ["N", 0.0, 0.8333, 0.5], ["N", 1.0, 0.3333, 0.5], ["Ga", 0.1667, 0.6667, 0.456], ["Ga", 0.3333, 1.0, 0.456], ["Ga", 0.1667, 0.1667, 0.456], ["Ga", 0.3333, 0.5, 0.456], ["Ga", 0.5, 0.8333, 0.456], ["Ga", 0.5, 0.3333, 0.456], ["Ga", 0.6667, 0.6667, 0.456], ["Ga", 0.8333, 1.0, 0.456], ["Ga", 0.6667, 0.1667, 0.456], ["Ga", 0.8333, 0.5, 0.456], ["Ga", 0.0, 0.8333, 0.456], ["Ga", 1.0, 0.3333, 0.456], ["N", 0.0, 0.5, 0.4416], ["N", 0.1667, 0.8333, 0.4416], ["N", 0.0, 0.0, 0.4416], ["N", 0.1667, 0.3333, 0.4416], ["N", 0.3333, 0.6667, 0.4416], ["N", 0.3333, 0.1667, 0.4416], ["N", 0.5, 0.5, 0.4416], ["N", 0.6667, 0.8333, 0.4416], ["N", 0.5, 0.0, 0.4416], ["N", 0.6667, 0.3333, 0.4416], ["N", 0.8333, 0.6667, 0.4416], ["N", 0.8333, 0.1667, 0.4416], ["Ga", 0.0, 0.5, 0.3976], ["Ga", 0.1667, 0.8333, 0.3976], ["Ga", 0.0, 0.0, 0.3976], ["Ga", 0.1667, 0.3333, 0.3976], ["Ga", 0.3333, 0.6667, 0.3976], ["Ga", 0.3333, 0.1667, 0.3976], ["Ga", 0.5, 0.5, 0.3976], ["Ga", 0.6667, 0.8333, 0.3976], ["Ga", 0.5, 0.0, 0.3976], ["Ga", 0.6667, 0.3333, 0.3976], ["Ga", 0.8333, 0.6667, 0.3976], ["Ga", 0.8333, 0.1667, 0.3976], ["N", 0.1667, 0.6667, 0.3832], ["N", 0.3333, 1.0, 0.3832], ["N", 0.1667, 0.1667, 0.3832], ["N", 0.3333, 0.5, 0.3832], ["N", 0.5, 0.8333, 0.3832], ["N", 0.5, 0.3333, 0.3832], ["N", 0.6667, 0.6667, 0.3832], ["N", 0.8333, 1.0, 0.3832], ["N", 0.6667, 0.1667, 0.3832], ["N", 0.8333, 0.5, 0.3832], ["N", 0.0, 0.8333, 0.3832], ["N", 1.0, 0.3333, 0.3832], ["H", 0.3333, 1.0, 0.3602], ["H", 0.1667, 0.1667, 0.3602], ["H", 0.3333, 0.5, 0.3602], ["H", 0.5, 0.8333, 0.3602], ["H", 0.6667, 0.6667, 0.3602], ["H", 0.6667, 0.1667, 0.3602], ["H", 0.8333, 0.5, 0.3602], ["H", 0.0, 0.8333, 0.3602], ["H", 1.0, 0.3333, 0.3602], ["Ga", 0.9915, 0.4955, 0.0017], ["Ga", 0.1607, 0.8309, 0.0002], ["Ga", 0.9943, 0.0001, 0.0008], ["Ga", 0.1628, 0.3325, 0.001], ["Ga", 0.3249, 0.6651, 0.9978], ["Ga", 0.3286, 0.1634, 0.9995], ["Ga", 0.4929, 0.4991, 0.9984], ["Ga", 0.6596, 0.8321, 0.0028], ["Ga", 0.4958, 0.9996, 0.0005], ["Ga", 0.6603, 0.3305, 0.0002], ["Ga", 0.8274, 0.6687, 0.0004], ["Ga", 0.8307, 0.1688, 0.9991], ["N", 0.1601, 0.6642, 0.0143], ["N", 0.3281, 0.9966, 0.0146], ["N", 0.1631, 0.1642, 0.0144], ["N", 0.3312, 0.5031, 0.0142], ["N", 0.4914, 0.8309, 0.0145], ["N", 0.4938, 0.3327, 0.0136], ["N", 0.6591, 0.664, 0.0149], ["N", 0.8286, 0.0013, 0.0145], ["N", 0.663, 0.1665, 0.0144], ["N", 0.8254, 0.4998, 0.0142], ["N", 0.995, 0.8326, 0.0146], ["N", 0.9962, 0.3323, 0.0153], ["Ga", 0.1667, 0.6666, 0.0581], ["Ga", 0.3327, 0.9996, 0.0583], ["Ga", 0.1667, 0.1664, 0.0582], ["Ga", 0.3339, 0.5013, 0.0579], ["Ga", 0.4978, 0.8326, 0.0583], ["Ga", 0.499, 0.3335, 0.0578], ["Ga", 0.6653, 0.6655, 0.0585], ["Ga", 0.8333, 0.001, 0.0584], ["Ga", 0.6665, 0.1667, 0.0582], ["Ga", 0.8321, 0.5001, 0.0583], ["Ga", 0.9996, 0.8332, 0.0584], ["Ga", 0.9996, 0.333, 0.0586], ["N", 0.0, 0.5, 0.0728], ["N", 0.1667, 0.8333, 0.0728], ["N", 0.0, 0.0, 0.0728], ["N", 0.1667, 0.3333, 0.0728], ["N", 0.3333, 0.6667, 0.0728], ["N", 0.3333, 0.1667, 0.0728], ["N", 0.5, 0.5, 0.0728], ["N", 0.6667, 0.8333, 0.0728], ["N", 0.5, 0.0, 0.0728], ["N", 0.6667, 0.3333, 0.0728], ["N", 0.8333, 0.6667, 0.0728], ["N", 0.8333, 0.1667, 0.0728], ["Ga", 0.0, 0.5, 0.1169], ["Ga", 0.1667, 0.8333, 0.1169], ["Ga", 0.0, 0.0, 0.1169], ["Ga", 0.1667, 0.3333, 0.1169], ["Ga", 0.3333, 0.6667, 0.1169], ["Ga", 0.3333, 0.1667, 0.1169], ["Ga", 0.5, 0.5, 0.1169], ["Ga", 0.6667, 0.8333, 0.1169], ["Ga", 0.5, 0.0, 0.1169], ["Ga", 0.6667, 0.3333, 0.1169], ["Ga", 0.8333, 0.6667, 0.1169], ["Ga", 0.8333, 0.1667, 0.1169], ["N", 0.1667, 0.6667, 0.1313], ["N", 0.3333, 1.0, 0.1313], ["N", 0.1667, 0.1667, 0.1313], ["N", 0.3333, 0.5, 0.1313], ["N", 0.5, 0.8333, 0.1313], ["N", 0.5, 0.3333, 0.1313], ["N", 0.6667, 0.6667, 0.1313], ["N", 0.8333, 1.0, 0.1313], ["N", 0.6667, 0.1667, 0.1313], ["N", 0.8333, 0.5, 0.1313], ["N", 0.0, 0.8333, 0.1313], ["N", 1.0, 0.3333, 0.1313], ["Ga", 0.1667, 0.6667, 0.1753], ["Ga", 0.3333, 1.0, 0.1753], ["Ga", 0.1667, 0.1667, 0.1753], ["Ga", 0.3333, 0.5, 0.1753], ["Ga", 0.5, 0.8333, 0.1753], ["Ga", 0.5, 0.3333, 0.1753], ["Ga", 0.6667, 0.6667, 0.1753], ["Ga", 0.8333, 1.0, 0.1753], ["Ga", 0.6667, 0.1667, 0.1753], ["Ga", 0.8333, 0.5, 0.1753], ["Ga", 0.0, 0.8333, 0.1753], ["Ga", 1.0, 0.3333, 0.1753], ["N", 0.0, 0.5, 0.1897], ["N", 0.1667, 0.8333, 0.1897], ["N", 0.0, 0.0, 0.1897], ["N", 0.1667, 0.3333, 0.1897], ["N", 0.3333, 0.6667, 0.1897], ["N", 0.3333, 0.1667, 0.1897], ["N", 0.5, 0.5, 0.1897], ["N", 0.6667, 0.8333, 0.1897], ["N", 0.5, 0.0, 0.1897], ["N", 0.6667, 0.3333, 0.1897], ["N", 0.8333, 0.6667, 0.1897], ["N", 0.8333, 0.1667, 0.1897], ["Ga", 0.0, 0.5, 0.2338], ["Ga", 0.1667, 0.8333, 0.2338], ["Ga", 0.0, 0.0, 0.2338], ["Ga", 0.1667, 0.3333, 0.2338], ["Ga", 0.3333, 0.6667, 0.2338], ["Ga", 0.3333, 0.1667, 0.2338], ["Ga", 0.5, 0.5, 0.2338], ["Ga", 0.6667, 0.8333, 0.2338], ["Ga", 0.5, 0.0, 0.2338], ["Ga", 0.6667, 0.3333, 0.2338], ["Ga", 0.8333, 0.6667, 0.2338], ["Ga", 0.8333, 0.1667, 0.2338], ["N", 0.1667, 0.6667, 0.2482], ["N", 0.3333, 1.0, 0.2482], ["N", 0.1667, 0.1667, 0.2482], ["N", 0.3333, 0.5, 0.2482], ["N", 0.5, 0.8333, 0.2482], ["N", 0.5, 0.3333, 0.2482], ["N", 0.6667, 0.6667, 0.2482], ["N", 0.8333, 1.0, 0.2482], ["N", 0.6667, 0.1667, 0.2482], ["N", 0.8333, 0.5, 0.2482], ["N", 0.0, 0.8333, 0.2482], ["N", 1.0, 0.3333, 0.2482], ["H", 0.3333, 1.0, 0.2711], ["H", 0.1667, 0.1667, 0.2711], ["H", 0.3333, 0.5, 0.2711], ["H", 0.5, 0.8333, 0.2711], ["H", 0.6667, 0.6667, 0.2711], ["H", 0.6667, 0.1667, 0.2711], ["H", 0.8333, 0.5, 0.2711], ["H", 0.0, 0.8333, 0.2711], ["H", 1.0, 0.3333, 0.2711], ["O", 0.6905, 0.9038, 0.9049], ["Hf", 0.2893, 0.9122, 0.8728], ["Sc", 0.146, 0.9801, 0.9356], ["O", 0.4555, 0.5076, 0.785], ["Hf", 0.6628, 0.4939, 0.9337], ["O", 0.6794, 0.92, 0.8471], ["O", 0.6458, 0.3268, 0.9579], ["Hf", 0.8422, 0.932, 0.825], ["O", 0.4898, 0.9952, 0.6719], ["O", 0.8524, 0.1827, 0.6709], ["O", 0.2438, 0.3216, 0.839], ["O", 0.1833, 0.4762, 0.732], ["Hf", 0.561, 0.1804, 0.8188], ["N", 0.3125, 0.6696, 0.9538], ["Hf", 0.9094, 0.6914, 0.8848], ["N", 0.1898, 0.7519, 0.7304], ["O", 0.4901, 0.4962, 0.9554], ["Hf", 0.4132, 0.8458, 0.8171], ["O", 0.3773, 0.695, 0.7837], ["O", 0.9735, 0.4961, 0.6731], ["O", 0.122, 0.749, 0.898], ["O", 0.4608, 0.9422, 0.9029], ["Hf", 0.9002, 0.4156, 0.8276], ["Hf", 0.5013, 0.8305, 0.9335], ["O", 0.5257, 0.3384, 0.9064], ["N", 0.5259, 0.5239, 0.8488], ["Sc", 0.3583, 0.8138, 0.699], ["Hf", 0.7048, 0.5625, 0.8241], ["O", 0.85, 0.6706, 0.6729], ["O", 0.1703, 0.806, 0.6727], ["N", 0.2593, 0.3377, 0.897], ["Hf", 0.6767, 0.0696, 0.8759], ["O", 0.3083, 0.344, 0.7296], ["O", 0.6722, 0.2026, 0.908], ["O", 0.9747, 0.8803, 0.9066], ["O", 0.6681, 0.2968, 0.6705], ["Hf", 0.2022, 0.1739, 0.7003], ["O", 0.7818, 0.1417, 0.7252], ["O", 0.4492, 0.7186, 0.7236], ["O", 0.7804, 0.3054, 0.7855], ["O", 0.6603, 0.304, 0.7263], ["Hf", 0.1264, 0.6389, 0.9347], ["O", 0.4361, 0.6996, 0.8408], ["O", 0.8407, 0.1969, 0.9587], ["O", 0.7128, 0.6643, 0.9044], ["O", 0.7861, 0.8635, 0.7264], ["O", 0.0222, 0.0359, 0.6731], ["Hf", 0.2797, 0.9602, 0.7511], ["Hf", 0.8109, 0.8465, 0.9336], ["O", 0.2424, 0.2209, 0.7825], ["Hf", 0.7547, 0.1271, 0.7702], ["O", 0.577, 0.0097, 0.7919], ["N", 0.7968, 0.7588, 0.8483], ["Hf", 0.5992, 0.7232, 0.8703], ["Hf", 0.7043, 0.6849, 0.698], ["O", 0.9739, 0.4956, 0.9602], ["O", 0.0107, 0.1002, 0.8463], ["O", 0.0953, 0.9453, 0.7383], ["Sc", 0.1233, 0.2887, 0.7602], ["Hf", 0.8257, 0.4995, 0.7624], ["O", 0.8896, 0.197, 0.8933], ["Hf", 0.824, 0.3226, 0.699], ["Hf", 0.1801, 0.6059, 0.7631], ["N", 0.9147, 0.6009, 0.8444], ["Hf", 0.0803, 0.2899, 0.8732], ["O", 0.5611, 0.5668, 0.7301], ["Hf", 0.4841, 0.1403, 0.9296], ["Hf", 0.3053, 0.4723, 0.9317], ["O", 0.3483, 0.1611, 0.6716], ["Hf", 0.8608, 0.0365, 0.6978], ["Hf", 0.4998, 0.1537, 0.6988], ["O", 0.3536, 0.1565, 0.7275], ["O", 0.7326, 0.8358, 0.7847], ["O", 0.653, 0.8362, 0.9611], ["O", 0.2505, 0.8519, 0.7892], ["N", 0.4773, 0.0113, 0.8474], ["O", 0.1719, 0.4389, 0.7905], ["O", 0.2258, 0.3392, 0.6742], ["O", 0.0216, 0.9373, 0.7994], ["O", 0.7169, 0.8519, 0.6725], ["Hf", 0.4117, 0.339, 0.8708], ["O", 0.0323, 0.1532, 0.7232], ["O", 0.6794, 0.3773, 0.8365], ["Hf", 0.908, 0.8451, 0.7593], ["O", 0.8457, 0.5181, 0.9117], ["O", 0.7558, 0.2008, 0.8401], ["O", 0.86, 0.6701, 0.7304], ["O", 0.1416, 0.8164, 0.9581], ["O", 0.9816, 0.9813, 0.959], ["O", 0.3186, 0.641, 0.6725], ["Sc", 0.5447, 0.6967, 0.7613], ["Hf", 0.0607, 0.7576, 0.8162], ["N", 0.006, 0.5615, 0.7898], ["O", 0.6366, 0.4386, 0.7814], ["O", 0.0934, 0.4565, 0.9128], ["O", 0.4459, 0.9888, 0.727], ["O", 0.7957, 0.6764, 0.9591], ["O", 0.0604, 0.4226, 0.8477], ["O", 0.3855, 0.1948, 0.8389], ["O", 0.328, 0.1309, 0.9586], ["O", 0.9257, 0.135, 0.7826], ["O", 0.181, 0.3423, 0.9611], ["Hf", 0.3404, 0.5126, 0.8182], ["O", 0.455, 0.6602, 0.9058], ["Hf", 0.3577, 0.5225, 0.704], ["Hf", 0.4392, 0.3231, 0.7624], ["Hf", 0.1822, 0.1185, 0.8233], ["O", 0.9388, 0.4817, 0.7281], ["O", 0.152, 0.9378, 0.8461], ["O", 0.527, 0.5499, 0.6731], ["O", 0.3044, 0.0595, 0.9032], ["Hf", 0.8723, 0.3241, 0.9267], ["O", 0.2276, 0.7555, 0.8405], ["Hf", 0.0184, 0.6691, 0.7008], ["O", 0.437, 0.1509, 0.781], ["O", 0.4997, 0.9991, 0.9587], ["O", 0.8597, 0.6801, 0.788]]}, "definitions": "The barrier for holes is the channel's valence edge less the insulator's, and that for electrons is the insulator's conduction edge less the channel's. By our own rule, the glass's valence edge passes over one filled level for every 20 anions, which in oxides usually puts it 0.2 to 0.7 eV under the highest, and with nitrogen can put it further. Its conduction edge passes over up to as many empty levels that are spread over fewer than ten atoms.", "run_times": ["r²SCAN and HSE06 on the channel's crystal (4 atoms): 11 s on 16 vCPUs (Intel Xeon).", "melt, quench and vibrations of the glass with PET-MAD, 6 runs (103 atoms): 1,043 to 2,090 s each on 4 vCPUs (AMD EPYC, Intel Xeon).", "r²SCAN relaxation of the glass in the DFT code, 6 runs (103 atoms): 337 to 747 s each on 16 vCPUs (AMD EPYC, Intel Xeon).", "levels of the glass in the DFT code, once with HSE06 and twice with dielectric-dependent PBE0, 6 runs (103 atoms): 491 to 1,050 s each on 16 vCPUs (AMD EPYC, Intel Xeon).", "melt and quench of the insulator on the channel with PET-MAD, 10 runs (285 atoms): 901 to 3,392 s each on 16 vCPUs (AMD EPYC, Intel Xeon).", "r²SCAN relaxation of the stack in the DFT code, 10 runs (375 atoms): 395 to 2,029 s each on 16 vCPUs (AMD EPYC, Intel Xeon)."]}